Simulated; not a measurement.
{"material": "I4/mmm TiAl₃(101) on P-3m1 NiTe₂(0001)", "family": "joints between two conductors", "design": {"substrate": "NiTe2", "film": "TiAl3", "fit": 1}, "method": "One abrupt interface between two stoichiometric slabs in vacuum, at 0 K, with the film strained to the substrate. Indices are on the axes of each space group's standard setting. Each crystal was relaxed beforehand in r²SCAN+rVV10 in VASP. The learned potential PET-MAD ranked its faces and endings, and with D3 chose the arrangement, and but for magnetic metals and some other magnets set the film's thinning and inner displacements and each slab's far face, which DFT holds as they are. r²SCAN+rVV10 in our DFT code (PAW, 480 eV, dipole correction) relaxed up to 6 Å on each side of the interface, and the same atoms of each slab alone, for up to three pairs of endings. The values are those of the pair with the highest work of separation less the cost of its two cuts, which is the potential's less what the bare slabs gain in DFT.", "check_against_measurements": {"summary": "The works were compared with published values for 30 pairs. The 6 pairs of solid elements, whose values rest on estimated surface energies, were 0.27 J/m² off (root mean square), but the 24 of a metal on a carbide, nitride or boride, mostly measured as liquid drops and then raised by 28% (the median by which the solid metals' calculated surface energies exceed their liquids' measured surface tensions), were 1.3 J/m² too high on average, and their differences hardly beat predicting none (1.15 against 1.26 J/m²). The work functions of 41 faces, nearly all of elements, were 0.31 eV off, and 0.11 eV too low on average. Works between other compounds, and the distance, are unchecked. About a fifth of the library was added after this comparison: most of its magnets, ordered alloys and semimetals, every crystal of over 24 atoms, and those with Pr, Nd or a noble gas.", "properties": {"work of separation": {"bar": "missed, with an error in a change of 1.18 J/m², against a bar of 0.45 and 1.44 for predicting no change", "least_change_taken_as_resolved": "1.45 J/m²"}, "contact potential": {"bar": "missed, with an error in a change of 0.41 eV, against a bar of 0.30 and 0.82 for predicting no change", "least_change_taken_as_resolved": "0.45 eV"}}}, "warnings": ["Nothing tests how far the two crystals would react in time, or whether this interface could be grown. Other faces, endings or oxygen contents can give very different values."], "caution": "Some of these results are doubtful; see the notes after them.", "substrate": {"formula": "NiTe2", "space_group": "P-3m1", "lattice_lengths_A": [3.849, 3.849, 5.288], "face": "(0001)", "cells_in_the_ending": 1, "outer_planes_before_relaxing": "Te, Ni at 1.3 Å, Te at 2.6 Å", "on_the_relaxed_bare_face": "each element's outermost atom lies at a depth of 0.0 Å for Te and 1.3 Å for Ni", "bare_work_function_eV": 4.69}, "film": {"formula": "TiAl3", "space_group": "I4/mmm", "lattice_lengths_A": [3.816, 3.816, 8.548], "face": "(101)", "cells_in_the_ending": 1, "outer_planes_before_relaxing": "Al, Ti at 0.9 Å, Al at 1.7 Å, Al at 2.6 Å", "on_the_relaxed_bare_face": "each element's outermost atom lies at a depth of 0.0 Å for Al and 0.8 Å for Ti", "note": "The lattice lengths are the unstrained crystal's, and the bare levels the strained film's.", "bare_work_function_eV": 4.47}, "fit": "8 cells of TiAl₃(101) on 11 of NiTe₂(0001), with [11-1] along [5-4-10], in 141.1 Å² and 227 atoms; the film is strained by +0.7% and −1.9% in the plane and +0.7% along its normal", "values": {"work_of_separation_J_per_m2": 1.7, "shortest_distance_across_A": 2.56, "contact_potential_eV": -0.22}, "standard_errors": {}, "definitions": {"work_of_separation_J_per_m2": "The energy to part the interface into two relaxed slabs, with the film still strained.", "shortest_distance_across_A": "The shortest distance between an atom of the substrate and one of the film.", "contact_potential_eV": "The film's work function less the substrate's, on the bare faces that join."}, "search": ["the learned potential PET-MAD, with D3's dispersion, relaxed 32 placings of 2 pairs of endings, and has a work of separation of 1.76 J/m² for this one", "NiTe₂ ends, before relaxing and in one cell of its face, in Te, Ni at 1.3 Å, Te at 2.6 Å", "TiAl₃ ends, before relaxing and in one cell of its face, in Al, Ti at 0.9 Å, Al at 1.7 Å, Al at 2.6 Å"], "other_endings": ["in the same DFT with TiAl₃ ending in Al, Al at 0.9 Å, Ti at 1.7 Å, Al at 2.6 Å, which ranks 0.62 J/m² behind: contact potential −0.67 eV and work of separation 1.09 J/m², with a bare work function of 4.02 eV for TiAl₃ and Al–Te nearest across (its joined cell's furthest atom, of Te, moved 1.35 Å; less sure, for a rearranged joined cell and the start of a reaction or of mixing)"], "bonding": "shortest distance across 2.56 Å (Al–Te, the film's atom first); contacts within 1.17 times their covalent radii and 0.7 Å of both atoms' shortest: Al–Te 9.2 per nm² at 2.56–2.96 Å, Ti–Te 8.5 per nm² at 2.76–3.13 Å", "structure": {"cell_A": [[-1.925, 10.0, 0.0], [-13.472, -3.333, 0.0], [0.0, 0.0, 43.2]], "symbols": "Te Ni Te Te Ni Te Te Ni Te Te Ni Te Te Ni Te Te Ni Te Te Ni Te Te Ni Te Te Ni Te Te Ni Te Te Ni Te Te Ni Te Te Ni Te Te Ni Te Te Ni Te Te Ni Te Te Ni Te Te Ni Te Te Ni Te Te Ni Te Te Ni Te Te Ni Te Te Ni Te Te Ni Te Te Ni Te Te Ni Te Te Ni Te Te Ni Te Te Ni Te Te Ni Te Te Ni Te Te Ni Te Te Ni Te Al Al Ti Al Al Al Ti Al Al Al Ti Al Al Al Ti Al Al Al Ti Al Al Al Ti Al Al Al Ti Al Al Al Ti Al Al Al Ti Al Al Al Ti Al Al Al Ti Al Al Al Ti Al Al Al Ti Al Al Al Ti Al Al Al Ti Al Al Al Ti Al Al Al Ti Al Al Al Ti Al Al Al Ti Al Al Al Ti Al Al Al Ti Al Al Al Ti Al Al Al Ti Al Al Al Ti Al Al Al Ti Al Al Al Ti Al Al Al Ti Al Al Al Ti Al Al Al Ti Al Al Al Ti Al Al Al Ti Al Al Al Ti Al", "substrate_atoms": 99, "positions_from_the_learned_potential_A": [[-9.62, 1.11, 7.49], [-11.55, -0.01, 8.81], [-11.55, 2.22, 10.09], [-9.62, 1.11, 12.83], [-11.55, -0.0, 14.13], [-11.55, 2.22, 15.43], [-9.78, 1.21, 18.27], [-11.62, -0.12, 19.36], [-12.06, 2.8, 21.51], [-11.55, 4.44, 7.49], [-13.47, 3.33, 8.81], [-13.47, 5.55, 10.09], [-11.55, 4.44, 12.83], [-13.47, 3.33, 14.13], [-13.47, 5.56, 15.43], [-11.31, 4.56, 18.21], [-13.31, 3.49, 19.36], [-13.52, 5.71, 20.46], [-5.77, 1.11, 7.49], [-7.7, -0.01, 8.81], [-7.7, 2.22, 10.09], [-5.77, 1.11, 12.83], [-7.7, -0.0, 14.13], [-7.7, 2.22, 15.43], [-5.8, 1.14, 18.19], [-7.81, 0.03, 19.46], [-7.74, 2.21, 20.83], [-7.7, 4.44, 7.49], [-9.62, 3.33, 8.81], [-9.62, 5.55, 10.09], [-7.7, 4.44, 12.83], [-9.62, 3.33, 14.13], [-9.62, 5.56, 15.43], [-7.64, 4.51, 18.0], [-9.45, 3.46, 19.42], [-9.52, 5.48, 21.39], [-9.62, 7.77, 7.49], [-11.55, 6.66, 8.81], [-9.62, -1.12, 10.09], [-9.62, 7.78, 12.83], [-11.55, 6.67, 14.13], [-9.62, -1.11, 15.43], [-9.69, 7.82, 18.09], [-11.59, 6.83, 19.37], [-9.74, -0.92, 20.93], [-1.92, 1.11, 7.49], [-3.85, -0.01, 8.81], [-3.85, 2.22, 10.09], [-1.92, 1.11, 12.83], [-3.85, -0.0, 14.13], [-3.85, 2.22, 15.43], [-2.09, 1.14, 18.25], [-3.94, -0.17, 19.34], [-4.54, 2.3, 21.54], [-3.85, 4.44, 7.49], [-5.77, 3.33, 8.81], [-5.77, 5.55, 10.09], [-3.85, 4.44, 12.83], [-5.77, 3.33, 14.13], [-5.77, 5.56, 15.43], [-3.73, 4.37, 18.31], [-5.8, 3.38, 19.44], [-5.89, 5.68, 20.56], [-5.77, 7.77, 7.49], [-7.7, 6.66, 8.81], [-5.77, -1.12, 10.09], [-5.77, 7.78, 12.83], [-7.7, 6.67, 14.13], [-5.77, -1.11, 15.43], [-5.62, 7.76, 17.88], [-7.63, 6.74, 19.1], [-5.89, -1.24, 20.58], [-11.55, -2.23, 7.49], [-1.92, 9.99, 8.81], [-13.47, -1.12, 10.09], [-11.55, -2.22, 12.83], [0.0, 0.0, 14.13], [-13.47, -1.11, 15.43], [-11.68, -2.21, 17.95], [-0.12, -0.02, 19.34], [-13.49, -1.25, 20.9], [-13.47, 1.11, 7.49], [-1.92, 3.33, 8.81], [-1.93, 5.55, 10.09], [-13.47, 1.11, 12.83], [-1.92, 3.33, 14.13], [-1.92, 5.56, 15.43], [-13.4, 1.26, 18.27], [-1.79, 3.31, 19.49], [-2.08, 4.99, 21.46], [-1.92, 7.77, 7.49], [-3.85, 6.66, 8.81], [-3.85, 8.88, 10.09], [-1.92, 7.78, 12.83], [-3.85, 6.67, 14.13], [-3.85, 8.89, 15.43], [-1.94, 7.64, 18.2], [-3.84, 6.65, 19.49], [-4.0, 8.91, 20.93], [-4.26, 4.9, 35.71], [-3.62, 7.38, 34.97], [-6.18, 7.91, 34.12], [-4.71, 5.61, 33.2], [-4.2, 8.3, 32.35], [-2.72, 5.97, 31.48], [-5.33, 6.58, 30.61], [-3.85, 4.27, 29.74], [-3.34, 6.97, 28.86], [-5.98, 7.56, 27.99], [-4.49, 5.26, 27.12], [-3.98, 7.96, 26.27], [-2.5, 5.66, 25.38], [-5.14, 6.3, 24.48], [-7.77, 6.87, 23.43], [-3.2, 6.84, 22.87], [-13.64, -1.35, 35.71], [-13.01, 1.13, 34.97], [-2.09, 4.99, 34.12], [-0.62, 2.69, 33.2], [-13.58, 2.05, 32.35], [-12.1, -0.28, 31.48], [-1.24, 3.66, 30.61], [-13.23, -1.98, 29.74], [-12.73, 0.72, 28.86], [-1.88, 4.66, 28.01], [-13.86, -0.98, 27.14], [-13.38, 1.68, 26.28], [-11.87, -0.63, 25.43], [-1.02, 3.37, 24.48], [-3.62, 3.98, 23.6], [-12.4, 0.41, 22.87], [-3.29, -0.1, 35.71], [-2.66, 2.38, 34.97], [-5.22, 2.91, 34.12], [-3.74, 0.61, 33.2], [-3.23, 3.3, 32.35], [-1.75, 0.97, 31.48], [-4.36, 1.58, 30.61], [-4.81, 9.27, 29.74], [-2.38, 1.97, 28.86], [-5.0, 2.57, 27.99], [-3.52, 0.25, 27.12], [-2.97, 2.99, 26.27], [-1.5, 0.66, 25.43], [-4.11, 1.29, 24.62], [-6.71, 1.91, 23.55], [-2.17, 1.59, 22.86], [-14.6, 3.65, 35.71], [-13.97, 6.13, 34.97], [-1.13, -0.01, 34.12], [-1.58, 7.69, 33.2], [-12.61, -2.95, 32.35], [-13.06, 4.72, 31.48], [-2.2, 8.66, 30.61], [-14.19, 3.02, 29.74], [-13.69, 5.72, 28.86], [-2.83, 9.66, 28.01], [-14.83, 4.01, 27.14], [-14.3, 6.7, 26.28], [-12.84, 4.34, 25.44], [-2.02, 8.39, 24.56], [-4.57, 9.0, 23.69], [-13.51, 5.4, 23.02], [-10.51, 0.73, 35.71], [-9.88, 3.21, 34.97], [-12.43, 3.74, 34.12], [-10.96, 1.44, 33.2], [-10.45, 4.13, 32.35], [-8.97, 1.81, 31.48], [-11.58, 2.41, 30.61], [-10.1, 0.11, 29.74], [-9.6, 2.8, 28.86], [-12.21, 3.4, 28.0], [-10.72, 1.08, 27.13], [-10.21, 3.79, 26.27], [-8.7, 1.45, 25.38], [-11.38, 2.06, 24.65], [-13.98, 2.7, 23.61], [-9.51, 2.37, 22.89], [-11.47, 5.73, 35.71], [-8.92, -1.79, 34.97], [-11.47, -1.26, 34.12], [-11.92, 6.44, 33.2], [-9.49, -0.87, 32.35], [-9.93, 6.81, 31.48], [-10.62, -2.59, 30.61], [-11.07, 5.11, 29.74], [-10.56, 7.8, 28.86], [-11.24, -1.6, 28.0], [-11.69, 6.09, 27.12], [-9.23, -1.22, 26.24], [-9.7, 6.44, 25.34], [-12.36, 7.1, 24.54], [-13.04, -2.23, 23.63], [-10.44, 7.47, 22.88], [-7.38, 2.82, 35.71], [-6.75, 5.29, 34.97], [-9.3, 5.83, 34.12], [-7.83, 3.52, 33.2], [-7.32, 6.21, 32.35], [-5.84, 3.89, 31.48], [-8.45, 4.5, 30.61], [-6.98, 2.19, 29.74], [-6.47, 4.88, 28.86], [-9.08, 5.49, 27.99], [-7.6, 3.17, 27.11], [-7.11, 5.85, 26.21], [-5.59, 3.54, 25.4], [-8.3, 4.14, 24.46], [-10.93, 4.68, 23.61], [-6.26, 4.54, 22.93], [-8.35, 7.82, 35.71], [-5.79, 0.29, 34.97], [-8.34, 0.83, 34.12], [-6.87, -1.48, 33.2], [-6.36, 1.21, 32.35], [-4.88, -1.11, 31.48], [-7.49, -0.5, 30.61], [-7.94, 7.19, 29.74], [-5.51, -0.12, 28.86], [-8.12, 0.49, 28.0], [-8.58, 8.17, 27.11], [-6.13, 0.85, 26.24], [-6.6, 8.5, 25.37], [-7.27, -0.81, 24.42], [-9.89, -0.27, 23.67], [-5.16, -0.33, 22.93]], "relaxed_positions_A": [[-9.62, 1.11, 7.49], [-11.55, -0.01, 8.81], [-11.55, 2.22, 10.09], [-9.62, 1.11, 12.83], [-11.55, 0.0, 14.13], [-11.55, 2.22, 15.43], [-9.77, 1.17, 18.25], [-11.65, -0.1, 19.34], [-12.04, 2.72, 21.48], [-11.55, 4.44, 7.49], [-13.47, 3.33, 8.81], [-13.47, 5.55, 10.09], [-11.55, 4.44, 12.83], [-13.47, 3.33, 14.13], [-13.47, 5.56, 15.43], [-11.34, 4.52, 18.2], [-13.35, 3.46, 19.33], [-13.56, 5.66, 20.46], [-5.77, 1.11, 7.49], [-7.7, -0.01, 8.81], [-7.7, 2.22, 10.09], [-5.77, 1.11, 12.83], [-7.7, 0.0, 14.13], [-7.7, 2.22, 15.43], [-5.84, 1.14, 18.16], [-7.83, 0.01, 19.44], [-7.73, 2.2, 20.85], [-7.7, 4.44, 7.49], [-9.62, 3.33, 8.81], [-9.62, 5.55, 10.09], [-7.7, 4.44, 12.83], [-9.62, 3.33, 14.13], [-9.62, 5.56, 15.43], [-7.66, 4.49, 17.98], [-9.46, 3.43, 19.39], [-9.63, 5.49, 21.29], [-9.62, 7.77, 7.49], [-11.55, 6.66, 8.81], [-9.62, -1.12, 10.09], [-9.62, 7.78, 12.83], [-11.55, 6.67, 14.13], [-9.62, -1.11, 15.43], [-9.71, 7.79, 18.07], [-11.59, 6.8, 19.41], [-9.77, -0.95, 20.91], [-1.92, 1.11, 7.49], [-3.85, -0.01, 8.81], [-3.85, 2.22, 10.09], [-1.92, 1.11, 12.83], [-3.85, 0.0, 14.13], [-3.85, 2.22, 15.43], [-2.1, 1.14, 18.27], [-3.97, -0.15, 19.35], [-4.47, 2.29, 21.51], [-3.85, 4.44, 7.49], [-5.77, 3.33, 8.81], [-5.77, 5.55, 10.09], [-3.85, 4.44, 12.83], [-5.77, 3.33, 14.13], [-5.77, 5.56, 15.43], [-3.73, 4.37, 18.29], [-5.82, 3.36, 19.4], [-5.91, 5.64, 20.54], [-5.77, 7.77, 7.49], [-7.7, 6.66, 8.81], [-5.77, -1.12, 10.09], [-5.77, 7.78, 12.83], [-7.7, 6.67, 14.13], [-5.77, -1.11, 15.43], [-5.68, 7.8, 17.86], [-7.65, 6.73, 19.09], [-5.93, -1.25, 20.59], [-11.55, -2.23, 7.49], [-1.92, 9.99, 8.81], [-13.47, -1.12, 10.09], [-11.55, -2.22, 12.83], [0.0, 0.0, 14.13], [-13.47, -1.11, 15.43], [-11.68, -2.2, 17.95], [-0.13, -0.02, 19.32], [-13.5, -1.27, 20.92], [-13.47, 1.11, 7.49], [-1.92, 3.33, 8.81], [-1.93, 5.55, 10.09], [-13.47, 1.11, 12.83], [-1.92, 3.33, 14.13], [-1.92, 5.56, 15.43], [-13.42, 1.25, 18.21], [-1.79, 3.34, 19.48], [-2.09, 5.04, 21.43], [-1.92, 7.77, 7.49], [-3.85, 6.66, 8.81], [-3.85, 8.88, 10.09], [-1.92, 7.78, 12.83], [-3.85, 6.67, 14.13], [-3.85, 8.89, 15.43], [-1.95, 7.63, 18.14], [-3.89, 6.67, 19.42], [-4.02, 8.84, 20.9], [-4.26, 4.9, 35.76], [-3.63, 7.37, 35.02], [-6.18, 7.91, 34.17], [-4.71, 5.6, 33.25], [-4.2, 8.29, 32.4], [-2.72, 5.97, 31.53], [-5.33, 6.58, 30.66], [-3.85, 4.27, 29.79], [-3.35, 6.96, 28.91], [-5.97, 7.56, 28.03], [-4.48, 5.26, 27.15], [-3.98, 7.95, 26.3], [-2.48, 5.63, 25.4], [-5.13, 6.28, 24.52], [-7.78, 6.87, 23.4], [-3.21, 6.82, 22.9], [-13.64, -1.35, 35.76], [-13.01, 1.12, 35.02], [-2.09, 4.99, 34.17], [-0.62, 2.69, 33.25], [-13.58, 2.04, 32.4], [-12.1, -0.28, 31.53], [-1.24, 3.66, 30.66], [-13.23, -1.98, 29.79], [-12.73, 0.71, 28.91], [-1.87, 4.66, 28.05], [-13.85, -0.99, 27.16], [-13.37, 1.67, 26.32], [-11.85, -0.65, 25.43], [-1.01, 3.35, 24.51], [-3.62, 3.99, 23.58], [-12.37, 0.4, 22.86], [-3.29, -0.1, 35.76], [-2.66, 2.37, 35.02], [-5.22, 2.91, 34.17], [-3.74, 0.6, 33.25], [-3.23, 3.29, 32.4], [-1.76, 0.97, 31.53], [-4.37, 1.58, 30.66], [-4.81, 9.27, 29.79], [-2.38, 1.96, 28.91], [-4.99, 2.57, 28.03], [-3.52, 0.24, 27.15], [-2.97, 2.97, 26.3], [-1.49, 0.64, 25.42], [-4.09, 1.27, 24.63], [-6.71, 1.91, 23.53], [-2.17, 1.56, 22.85], [-14.6, 3.65, 35.76], [-13.97, 6.12, 35.02], [-1.13, -0.01, 34.17], [-1.58, 7.69, 33.25], [-12.62, -2.96, 32.4], [-13.06, 4.72, 31.53], [-2.2, 8.66, 30.66], [-14.19, 3.02, 29.79], [-13.69, 5.71, 28.91], [-2.83, 9.65, 28.04], [-14.82, 4.0, 27.17], [-14.3, 6.7, 26.32], [-12.82, 4.32, 25.45], [-2.01, 8.36, 24.59], [-4.56, 8.99, 23.65], [-13.52, 5.43, 23.04], [-10.51, 0.73, 35.76], [-9.88, 3.21, 35.02], [-12.43, 3.74, 34.17], [-10.96, 1.44, 33.25], [-10.45, 4.13, 32.4], [-8.97, 1.8, 31.53], [-11.58, 2.41, 30.66], [-10.1, 0.1, 29.79], [-9.6, 2.8, 28.91], [-12.21, 3.39, 28.04], [-10.71, 1.07, 27.16], [-10.2, 3.77, 26.3], [-8.69, 1.42, 25.38], [-11.37, 2.04, 24.65], [-13.99, 2.68, 23.59], [-9.52, 2.36, 22.88], [-11.47, 5.73, 35.76], [-8.92, -1.79, 35.02], [-11.47, -1.26, 34.17], [-11.92, 6.44, 33.25], [-9.49, -0.87, 32.4], [-9.93, 6.8, 31.53], [-10.62, -2.59, 30.66], [-11.07, 5.1, 29.79], [-10.56, 7.8, 28.91], [-11.24, -1.6, 28.04], [-11.68, 6.08, 27.15], [-9.22, -1.23, 26.28], [-9.68, 6.42, 25.36], [-12.34, 7.09, 24.59], [-13.03, -2.21, 23.6], [-10.45, 7.47, 22.88], [-7.38, 2.81, 35.76], [-6.75, 5.29, 35.02], [-9.31, 5.82, 34.17], [-7.83, 3.52, 33.25], [-7.32, 6.21, 32.4], [-5.84, 3.89, 31.53], [-8.46, 4.49, 30.66], [-6.98, 2.19, 29.79], [-6.47, 4.88, 28.91], [-9.08, 5.49, 28.03], [-7.6, 3.17, 27.14], [-7.11, 5.84, 26.25], [-5.58, 3.52, 25.41], [-8.29, 4.13, 24.47], [-10.93, 4.69, 23.59], [-6.27, 4.55, 22.93], [-8.35, 7.81, 35.76], [-5.79, 0.29, 35.02], [-8.34, 0.82, 34.17], [-6.87, -1.48, 33.25], [-6.36, 1.21, 32.4], [-4.88, -1.11, 31.53], [-7.49, -0.51, 30.66], [-7.94, 7.19, 29.79], [-5.51, -0.12, 28.91], [-8.11, 0.48, 28.04], [-8.57, 8.16, 27.14], [-6.13, 0.84, 26.28], [-6.58, 8.48, 25.36], [-7.26, -0.83, 24.46], [-9.88, -0.28, 23.64], [-5.17, -0.32, 22.93]], "largest_force_eV_per_A": 0.029}, "notes_on_the_results": {"warnings": ["The crystals have begun to react or mix, and the values include that. These atoms have lost at least half of their shortest bonds to their own crystal, and are bonded to the other: 1 Te of NiTe₂ (from Ni to Al)."]}, "run_times": ["structure search with the learned potential PET-MAD and D3 (227 atoms): 251 s on 16 vCPUs (AMD EPYC).", "r²SCAN+rVV10 relaxation of a slab in our DFT code, 5 runs (99 to 227 atoms): 40 to 845 s each on 16 vCPUs (AMD EPYC).", "r²SCAN+rVV10 single point of a slab in our DFT code, 5 runs (99 to 227 atoms): 37 to 509 s each on 16 vCPUs (AMD EPYC, Intel Xeon)."]}